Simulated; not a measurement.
{"formula": "Ca2PdGa", "space_group": "R3m", "property": "plasma frequency and Fermi velocity", "method": {"name": "r²SCAN+rVV10", "program": "The DFT code and BoltzTraP2 26.3.1", "known_error": "In our tests on 28 metals, its plasma frequencies missed the measured ones by 13% in the median and were mostly too high, most of all in the magnets Fe and FeSn, at 1.7 and 2.6 times the measured."}, "notes": ["BoltzTraP2 interpolated the bands from 512 irreducible k-points. The sums over the Fermi surface are at 300 K, without spin–orbit coupling. The plasma frequency is Drude's, unscreened. All electrons are taken to have one mean free path λ, which isn't calculated. Correlations that make electrons heavier are left out."], "values": {"plasma_frequency_eV": 4.49, "rms_fermi_velocity_1e5_m_per_s": 5.6, "resistivity_times_mean_free_path_1e-16_ohm_m2": 15.1, "lowest_plasma_frequency_eV": 4.23, "highest_plasma_frequency_eV": 4.61, "resistivity_times_mean_free_path_along_best_axis_1e-16_ohm_m2": 14.5, "resistivity_times_mean_free_path_along_worst_axis_1e-16_ohm_m2": 16.7}, "structure": {"cell": {"a": 4.337, "c": 21.114}, "sites": [["Ca", "3a", 0, 0, 0], ["Ca", "3a", 0, 0, 0.174], ["Pd", "3a", 0, 0, 0.4195], ["Ga", "3a", 0, 0, 0.7541]], "relaxed_in": "r²SCAN+rVV10", "starting_structure": "a calculated one from the Alexandria database"}, "ground_state": {"method": "r²SCAN+rVV10", "program": "dft", "energy_above_hull_meV_per_atom": 103, "magnetic_order": "none"}, "notes_on_the_results": {"notes": ["The plasma frequency is 4.61 eV in the ab plane and 4.23 along c, with a root mean square of 4.49. On their own k-mesh, these sums have 0.70 states per eV and atom at the Fermi level.", "The resistivity times λ is 14.5 × 10⁻¹⁶ Ω m² in the ab plane and 16.7 along c, with a harmonic mean of 15.1."]}, "run_times": {"this_property": ["r²SCAN+rVV10 single point with band energies, 2 runs (4 atoms, 500 k-points): 24 s (bands at 98 k-points) and 27 s (bands at 213 k-points) on 4 vCPUs (Intel Xeon).", "r²SCAN+rVV10 single point with band energies, 3 runs (4 atoms, 500 k-points): from 5 s to 27 s (both of those: bands at 320 k-points) on 16 vCPUs, summing to 37 s.", "BoltzTraP2, band interpolation and Boltzmann transport, 3 runs (4 atoms): from 9 s (3 bands, 98 irreducible k-points) to 9 s (4 bands, 512 irreducible k-points) on 4 vCPUs (Intel Xeon), summing to 27 s.", "Together these used 15 vCPU-minutes."]}}